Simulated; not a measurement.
{"material": "amorphous Fe₇₄Si₁₆Ta₁₀", "nominal_atomic_percent": {"Fe": 74.0, "Si": 16.0, "Ta": 10.0}, "how_its_cells_were_made": "The learned potential PET-OMat-S 1.0 cooled 4 melts of about 100 atoms (starting temperature 1900 to 2200 K) at 20 to 24 K/ps, with its pressure corrected to DFT's, to 45% of their starting temperature, and then to 300 K in a few ps. VASP, in r²SCAN at one k-point, with collinear spin from a ferromagnetic start, then relaxed each glass's atoms and volume at 0 K. So fast a quench leaves more disorder than a real glass has, and the composition may really crystallise or unmix.", "cell": "Number 1 of 4. One cell's values scatter about the glass's.", "atoms_in_the_cell": {"Fe": 74, "Si": 16, "Ta": 10}, "structure": {"method": "A learned potential's quench, relaxed in r²SCAN by VASP.", "cubic_cell_side_angstrom": 10.768, "positions_angstrom": {"Fe": [[3.11, 10.53, 9.76], [8.57, 8.64, 1.3], [1.63, 8.89, 5.04], [3.83, 9.72, 5.68], [0.59, 4.45, 0.52], [8.34, 3.66, 8.78], [9.17, 10.68, 3.14], [3.95, 1.34, 5.28], [9.77, 5.39, 9.74], [0.85, 10.49, 3.2], [3.63, 0.75, 7.54], [4.9, 4.32, 3.03], [3.16, 10.39, 3.41], [8.15, 0.89, 5.26], [10.24, 10.16, 5.46], [2.58, 7.92, 9.45], [9.57, 3.6, 5.06], [6.03, 4.91, 7.95], [0.15, 3.23, 9.15], [1.28, 1.16, 8.14], [5.63, 3.34, 9.71], [10.29, 3.84, 2.72], [2.44, 5.93, 0.75], [3.88, 6.19, 7.82], [4.46, 1.9, 2.91], [8.2, 6.28, 8.11], [8.02, 0.26, 8.25], [7.64, 4.6, 3.97], [7.08, 9.41, 2.84], [3.65, 4.71, 9.61], [1.3, 2.74, 6.18], [6.36, 7.75, 0.95], [1.91, 9.49, 7.48], [7.17, 5.17, 10.43], [5.4, 6.81, 9.61], [6.71, 0.91, 2.51], [3.66, 7.4, 5.7], [10.17, 7.72, 6.06], [2.54, 5.1, 6.23], [4.37, 8.94, 7.91], [6.6, 2.24, 7.5], [1.18, 6.63, 4.83], [0.82, 9.76, 9.72], [8.57, 0.86, 1.02], [8.57, 2.33, 3.1], [2.84, 1.32, 1.34], [4.83, 10.11, 1.68], [9.16, 3.27, 0.35], [3.14, 5.82, 3.67], [10.49, 1.61, 4.43], [6.05, 8.31, 5.31], [3.51, 3.56, 4.72], [0.13, 1.7, 1.76], [4.79, 5.59, 0.83], [4.42, 3.31, 7.14], [1.98, 1.93, 3.64], [0.77, 5.87, 2.55], [8.3, 8.8, 7.2], [5.49, 10.58, 4.13], [6.93, 10.18, 0.26], [3.38, 2.18, 9.61], [10.47, 7.63, 8.56], [7.63, 7.22, 3.53], [5.23, 1.32, 0.43], [3.61, 7.97, 1.0], [5.54, 0.4, 9.04], [7.93, 6.62, 5.8], [6.83, 8.86, 8.99], [1.39, 5.69, 9.14], [2.02, 9.82, 1.09], [9.85, 1.05, 9.72], [1.68, 0.45, 5.65], [9.16, 9.43, 9.82], [2.31, 3.85, 2.27]], "Si": [[4.9, 9.09, 10.24], [2.19, 3.63, 8.09], [10.41, 10.07, 1.07], [7.81, 4.18, 6.47], [1.14, 4.28, 4.43], [1.63, 7.12, 7.14], [9.72, 5.84, 4.27], [6.07, 7.28, 7.33], [7.38, 1.78, 9.96], [8.41, 7.27, 10.23], [10.29, 10.15, 7.83], [2.03, 7.95, 2.77], [8.21, 9.13, 4.89], [6.45, 5.81, 2.33], [4.12, 3.35, 0.86], [1.29, 1.25, 10.47]], "Ta": [[9.64, 2.04, 7.09], [10.51, 5.11, 6.98], [6.21, 2.58, 4.77], [5.42, 5.5, 5.33], [0.34, 7.49, 0.39], [4.81, 7.9, 3.26], [8.99, 5.83, 1.63], [10.2, 8.22, 3.27], [6.14, 10.55, 6.58], [6.78, 3.31, 1.54]]}}, "density": {"method": "The volume that VASP's r²SCAN gave after the learned potential's quench.", "known_error": "Against 31 measured amorphous metals it was 3% high on average, and its root-mean-square error in a change was 9%.", "g_per_cm3": 8.5}}